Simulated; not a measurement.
{"formula": "V2RhPt", "space_group": "P4/mmm", "property": "magnetic ordering temperature, exchange couplings and magnons", "method": {"name": "r²SCAN linear response, with a classical Monte Carlo", "program": "The DFT code and UppASD 6.0.2"}, "notes": ["The spins are turned slightly, with all the electrons free to relax, and the energy is mapped on E = −Σ J e·e over pairs of unit vectors, so a positive J favours parallel spins.", "The model leaves out anisotropy, which can hold a collinear order against a small gain.", "The Curie–Weiss temperature is much rougher than an ordering temperature, and can have the wrong sign where couplings compete.", "A coupling's neighbours are the number of such pairs that an atom of its first site has, on average.", "The values leave out spin–orbit coupling.", "The remaining notes are on the crystal's structure and ground state.", "r²SCAN can give a metal moments that are too large, or that the real one lacks, and can choose the wrong order."], "caution": "Some of these results are doubtful; see the notes after them.", "structure": {"cell": {"a": 3.837, "c": 3.756}, "sites": [["V", "2e", 0, 0.5, 0.5], ["Rh", "1a", 0, 0, 0], ["Pt", "1c", 0.5, 0.5, 0]], "relaxed_in": "r²SCAN", "starting_structure": "a calculated one from the Alexandria database"}, "values": {"neel_temperature_K": null, "mean_field_temperature_K": null, "curie_weiss_temperature_K": -330, "model_keeps_the_order": false, "magnon_bandwidth_meV": null, "mean_spins_with_what_they_induce_μB": {"V": 0.8}, "chief_couplings": [{"pair": "V–V", "distance_Å": 2.71, "neighbours": 4, "spins": "opposed", "J_meV": -13.5}, {"pair": "V–V", "distance_Å": 3.76, "neighbours": 2, "spins": "parallel", "J_meV": -1.0}, {"pair": "V–V", "distance_Å": 3.84, "neighbours": 4, "spins": "parallel", "J_meV": -3.3}, {"pair": "V–V", "distance_Å": 4.63, "neighbours": 8, "spins": "opposed", "J_meV": -2.0}, {"pair": "V–V", "distance_Å": 5.37, "neighbours": 4, "spins": "parallel", "J_meV": 2.1}, {"pair": "V–V", "distance_Å": 5.37, "neighbours": 4, "spins": "parallel", "J_meV": 1.1}, {"pair": "V–V", "distance_Å": 5.43, "neighbours": 4, "spins": "parallel", "J_meV": -3.0}, {"pair": "V–V", "distance_Å": 6.07, "neighbours": 8, "spins": "opposed", "J_meV": -1.5}, {"pair": "V–V", "distance_Å": 8.14, "neighbours": 4, "spins": "opposed", "J_meV": 2.1}]}, "ground_state": {"method": "r²SCAN", "program": "dft", "energy_above_hull_meV_per_atom": 16, "magnetic_order": "antiferromagnetic"}, "notes_on_the_results": {"notes": ["The state that began with all its spins parallel has lost its moments, and lies 12 meV per spin above this order in r²SCAN, which is far less than parallel spins do in the model. So its spins don't follow the model, and none of these values can be relied on.", "In this calculation it is a metal.", "All of one atom's couplings add up to: V +52.2 meV. In such a sum each counts as positive where it favours this order. The model fades them out between 12 and 24 Å, and each sum is of the faded ones, though the chief couplings are given whole. Couplings that aren't listed change these sums markedly. In the model, parallel spins lie 69 meV per spin above this order, with the structure held.", "Cooled in UppASD, the model ends in a spiral or canted state, 0.95 meV per spin below this order. That gain is 3.5% of the cooled state's energy. In that state the V–V pairs at 2.71 Å that are opposed in this order have a mean cosine of −0.77, and the V–V pairs at 8.14 Å that are opposed in this order have a mean cosine of +0.50.", "In a classical Monte Carlo (UppASD) the cooled state orders at 121 K, against 209 K in mean field. Since that state isn't the collinear order that was calculated, neither of its temperatures is given as a value. Couplings from small turns may not hold so far from the calculated order, so they suggest only that turning some spins would lower it. Moments this small change their size as they turn, which the model leaves out, so the temperatures may be wrong by a factor of two or more.", "The response is on a k-mesh of 1,458 points, with a smearing of 0.1 eV.", "A metal's distant couplings converge slowly. In our test on 142 metals of up to 16 atoms, by the force theorem, a k-mesh 1.5 times as fine, with the couplings faded out by 36 Å, changed the mean-field temperature by a median 1%. It changed those stiffnesses and magnon speeds that we would give as values by a median 3%, and one in ten by over 14%, and it reversed the order's stability against small turns in 9 of the metals."]}, "run_times": {"this_property": ["r²SCAN single point (4 atoms, 250 k-points, spin-polarised, light settings): 8 s on 4 vCPUs (AMD EPYC).", "r²SCAN single point with exchange couplings (4 atoms, 1,458 k-points, spin-polarised): 8.7 min on 4 vCPUs (Intel Xeon).", "UppASD, classical Heisenberg Monte Carlo temperature scan with the model's ground state (2 spins and 2,092 couplings per cell, supercells of some thousands of spins): 7.8 min on 4 vCPUs (AMD EPYC).", "Together these used 66 vCPU-minutes."]}}